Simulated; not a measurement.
{"formula": "ZnGaCrO4", "space_group": "Imma", "property": "band gap and magnetic moments under pressure", "method": {"name": "r²SCAN+U (U = 1 eV on Cr), from cells of slightly less and more volume with the shape and atoms relaxed, at 0 K", "program": "dft", "known_error": "In our tests of r²SCAN on nine mostly stiff crystals without moments, the gap's dE/d ln V was on average 1.0 eV from the measured one and its dE/dP 7 meV per GPa, though a soft crystal's error per GPa can be many times that, and those tests say nothing of a magnet's slopes."}, "notes": ["The remaining notes are on the crystal's structure and ground state.", "In our tests on oxides, the gap in r²SCAN with a U missed measured ones by 0.5 eV on average, and was about as often too wide as too narrow.", "r²SCAN+U can choose the wrong magnetic order, or give one to a crystal that really has none."], "structure": {"cell": {"a": 5.895, "b": 5.868, "c": 8.363}, "sites": [["Zn", "4e", 0, 0.25, 0.6248], ["Ga", "4c", 0.25, 0.25, 0.25], ["Cr", "4a", 0, 0, 0], ["O", "8h", 0, 0.023, 0.2383], ["O", "8i", 0.2288, 0.25, 0.0129]], "relaxed_in": "r²SCAN+U (U = 1 eV on Cr)", "starting_structure": "a calculated one from the Alexandria database"}, "values": {"gap_slope_with_pressure_meV_per_GPa": 24.3, "gap_slope_with_log_volume_eV": -4.82, "least_direct_gap_slope_with_log_volume_eV": -5.3, "log_moment_slope_with_log_volume": 0.19, "hydrostatic_bulk_modulus_GPa": 198}, "ground_state": {"method": "r²SCAN+U", "program": "dft", "energy_above_hull_meV_per_atom": 4, "band_gap_eV": 3.05, "magnetic_order": "antiferromagnetic"}, "notes_on_the_results": {"notes": ["With 2% less and more volume (steps of 0.02 in ln V), and the shape and atoms relaxed, in the same magnetic order, the pressure changes by +4.14 and −3.79 GPa, which is a bulk modulus of 198 GPa. Each 1% of volume changes a by 0.33%, b by 0.37% and c by 0.30%.", "The r²SCAN+U gap changes by +97 meV when squeezed and by −95 meV when stretched, so dE/d ln V is −4.82 eV and dE/dP is 24.3 meV per GPa.", "The least direct gap changes by +107 meV when squeezed and by −105 meV when stretched, so its dE/d ln V is −5.30 eV and its dE/dP is 26.7 meV per GPa.", "The integral of the spin density's size, which is 0.45 μB per atom, changes by −0.37% when squeezed and by +0.37% when stretched, so d ln m/d ln V is 0.19."]}, "run_times": {"this_property": ["r²SCAN+U relaxation in a fixed cell, 7 runs (28 atoms, 160 k-points, spin-polarised): from 34 s (2 steps) to 4.1 min (3 steps) on 16 vCPUs (AMD EPYC), summing to 8.8 min.", "r²SCAN+U single point with band energies, 3 runs (28 atoms, 160 k-points, bands at 41 k-points, spin-polarised): 27 to 37 s each on 16 vCPUs (AMD EPYC), summing to 92 s.", "Together these used 2.8 vCPU-hours."]}}